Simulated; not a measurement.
{"material": "amorphous SiO₂/largely crystalline HfO₂ with an oxide layer of Zr", "family": "dipole layers between amorphous silica and largely crystalline hafnia", "design": {"dopant": "Zr", "codopant": null, "share": 50}, "added_cations_1e14_per_cm2": {"Zr": 7.26}, "method": "Learned potentials made this structure. NEP89 quenched the two films, and PET-MAD relaxed them, and then, with every mass set to 25 u, melted the middle of the stack at 5000 K, held it at 3200 K for 4.5 ps, cooled it to 1400 K in 9 ps and then to 100 K, and relaxed it. r²SCAN at 500 eV (PAW, Γ point, dipole correction) then relaxed it for up to 12 steps, towards 0.12 eV/Å. Atoms tagged 0 stayed where the potentials put them, and those tagged 2 moved as one body. The undoped stacks' and crystalline oxides' values were calculated beforehand in the DFT code, with the same PAW files. A threshold shift is the vacuum step of a blank, which is the same stack with a layer of HfO₂, less this stack's.", "check_against_measurements": "This method missed its check: for six elements, differences between mean shifts were 0.32 V off, where 0.25 was allowed and predicting no change gives 0.44. That supports a large change's direction, and not its size. The other quantities are unchecked. No measured shift was compared for Zr.", "limits": "There is no silicon channel, gate metal or fixed charge, and the layer was put at the interface by hand. The potentials have no explicit long-range electrostatics. PET-MAD's energies favour large dipoles more than r²SCAN's do, so it probably exaggerates differences between layers. The slab's free faces can set its gap. The melt's height is fixed by an assumed volume for each oxide, which the added thickness mostly repeats.", "note": "This is one small glass. Its step scatters from glass to glass by 0.6 to 1.2 V, depending on the layer, so only the mean of many is a prediction. A state's shares are as the DFT code divides it among the atoms, and another division would give other shares.", "zero_of_the_shifts": "The blank only adds HfO₂ to HfO₂, which should shift nothing, yet its vacuum step lies 0.26 ± 0.05 V from that of the stack with no layer, for an unknown cause. So the zero of these shifts is unsure by about that much, and those from the blank were mostly more negative than the measured ones. This layer's mean shift is negative from the blank and positive from the stack with no layer, so the calculation doesn't show which way it moves a threshold.", "threshold_shift_of_all_cells_V": {"mean": -0.075, "standard_error": 0.065, "cells": 125, "mean_from_the_stack_with_no_layer": 0.199}, "r2SCAN": {"vacuum_step_hafnia_less_silica_eV": -0.385, "slab_gap_eV": 3.696, "highest_filled_state_shares": {"Si": 0.0, "O": 0.95, "Hf": 0.05, "Zr": 0.0}, "lowest_empty_state_shares": {"Si": 0.01, "O": 0.3, "Hf": 0.05, "Zr": 0.64}, "threshold_shift_V": -0.881, "largest_force_left_eV_per_angstrom": 0.11, "dopants": {"Zr": {"effective_coordination_number": 5.13, "oxygen_bond_angstrom": 2.087, "share_of_its_oxygens_on_Si": 0.53, "share_of_its_oxygens_on_Hf": 0.61}}, "Si_O_Si_bridges": 35, "oxygens_on_one_Si": 26, "O_O_bonds": 0}, "structure_from_the_learned_potentials": {"cell_angstrom": [10.5, 10.5, 29.0], "elements": "Si O Si O O O O O O Si O O Si O O O Si O O O Si O O O Si O O O O O Si O Si Si Si Si Si Si O O O O O Si Si O O O Si O O Si O Si Si O O Si O Si O O O O Si O O O O O Si O O O O Hf O O O O Hf O O Hf O Hf Hf O O O O O Hf O Hf O Hf O Hf Hf Hf O Hf O Hf O Hf O Hf O O Hf O O Hf O Hf O O O O O O Hf Hf Hf Hf O O O O Hf O O O O O O O O O Hf O O O O O Zr Zr Zr O O O O Zr Zr O O Zr O Zr O O O Zr O O O", "tags": "110101100111101110000000111110101111000111001001001010011001101110010001122221121222121211112112111212122211222112112211121112211222222211112212111111111111111111111111", "positions_angstrom": [[0.965, 1.848, 16.164], [5.676, 5.17, 14.062], [9.562, 9.841, 6.409], [10.039, 9.555, 11.676], [8.583, 8.67, 5.801], [9.46, 4.13, 10.448], [3.884, 1.591, 13.132], [3.155, 3.699, 7.964], [9.185, 4.072, 5.705], [3.507, 5.322, 11.406], [3.723, 0.662, 9.733], [4.75, 3.649, 16.518], [7.267, 7.71, 9.627], [2.905, 9.26, 7.697], [3.37, 8.607, 10.273], [5.688, 3.133, 9.85], [2.878, 9.825, 9.287], [1.441, 1.63, 7.4], [7.373, 2.01, 5.884], [2.531, 6.176, 7.414], [7.741, 3.559, 6.336], [5.068, 5.57, 7.694], [2.299, 7.861, 5.474], [6.284, 1.317, 8.156], [0.713, 0.077, 11.242], [1.295, 3.019, 9.745], [7.854, 9.007, 10.384], [3.933, 6.987, 15.327], [6.402, 2.812, 13.858], [8.574, 0.166, 7.426], [4.625, 8.05, 11.107], [7.752, 3.458, 7.991], [4.91, 4.018, 18.165], [6.938, 2.526, 9.038], [8.608, 5.305, 11.209], [7.056, 4.324, 13.624], [7.122, 0.737, 6.899], [2.515, 6.272, 5.797], [0.587, 4.054, 7.42], [10.254, 1.44, 11.085], [4.049, 3.883, 11.92], [3.594, 5.512, 9.813], [2.121, 0.061, 5.496], [1.067, 1.28, 5.831], [2.57, 0.774, 13.753], [4.037, 5.784, 5.32], [10.129, 0.573, 5.497], [4.414, 6.62, 11.987], [3.575, 5.255, 8.249], [0.416, 9.106, 6.921], [7.398, 4.603, 12.05], [7.108, 8.424, 6.5], [2.676, 6.322, 17.801], [5.492, 5.781, 6.134], [1.964, 9.177, 6.371], [5.709, 7.641, 10.005], [5.097, 8.905, 12.398], [1.657, 3.068, 8.136], [7.347, 8.009, 8.06], [0.127, 3.095, 10.916], [0.286, 5.921, 15.383], [6.373, 9.893, 6.341], [0.522, 3.558, 12.4], [2.03, 5.728, 11.816], [3.58, 7.264, 16.869], [0.985, 2.749, 5.122], [1.237, 5.369, 5.249], [7.991, 1.851, 10.027], [6.233, 7.219, 5.868], [6.572, 4.59, 5.808], [0.334, 4.105, 5.819], [8.392, 4.715, 14.443], [2.902, 10.015, 14.688], [2.365, 8.18, 22.058], [0.602, 3.246, 23.873], [4.114, 7.066, 22.344], [5.859, 5.659, 21.858], [0.63, 1.663, 20.18], [3.96, 6.984, 20.217], [7.618, 0.439, 23.809], [5.83, 0.679, 19.642], [4.11, 3.25, 23.871], [0.608, 0.437, 23.815], [4.107, 1.815, 22.346], [8.026, 0.784, 17.901], [0.614, 7.063, 22.351], [9.45, 4.72, 19.816], [7.605, 3.249, 23.868], [5.631, 9.25, 14.91], [2.436, 10.321, 18.926], [0.917, 7.205, 19.971], [1.753, 1.807, 14.708], [9.356, 4.399, 23.446], [0.073, 0.504, 16.442], [8.755, 10.115, 16.384], [2.352, 0.402, 21.861], [9.267, 1.072, 19.548], [0.748, 7.526, 13.453], [9.234, 4.58, 16.266], [2.356, 4.398, 23.446], [2.393, 1.768, 19.278], [5.857, 2.93, 22.051], [4.304, 9.933, 16.238], [4.106, 5.69, 23.812], [0.604, 1.812, 22.344], [4.12, 8.498, 23.872], [8.975, 7.776, 18.656], [9.98, 9.553, 19.22], [5.859, 4.4, 23.44], [7.613, 8.499, 23.87], [5.864, 8.182, 22.049], [6.16, 0.512, 13.768], [9.267, 5.753, 18.082], [9.357, 5.659, 21.865], [1.34, 8.754, 18.716], [0.839, 4.464, 19.821], [9.367, 9.651, 23.442], [9.367, 8.18, 22.057], [6.136, 0.962, 11.718], [7.53, 1.481, 20.339], [9.604, 8.81, 14.916], [0.618, 8.495, 23.878], [4.812, 8.084, 17.54], [2.446, 5.597, 19.694], [0.908, 5.303, 13.344], [7.609, 1.815, 22.34], [5.866, 9.648, 23.441], [9.573, 6.154, 12.222], [7.875, 8.507, 17.305], [5.861, 0.406, 21.858], [7.605, 5.691, 23.818], [7.613, 7.066, 22.345], [4.11, 0.439, 23.814], [2.355, 2.927, 22.061], [9.362, 0.405, 21.854], [2.35, 5.654, 21.862], [0.055, 8.058, 17.299], [5.863, 2.765, 18.619], [3.472, 3.908, 19.014], [7.898, 10.138, 13.063], [0.608, 5.688, 23.823], [2.365, 9.648, 23.446], [9.144, 3.037, 19.045], [9.356, 2.933, 22.052], [7.625, 3.575, 16.659], [4.939, 1.265, 15.354], [0.005, 3.141, 16.115], [8.176, 0.264, 11.173], [6.449, 2.031, 16.728], [5.46, 7.399, 13.857], [2.623, 4.539, 14.27], [5.531, 5.487, 18.386], [1.353, 10.148, 9.825], [2.069, 2.013, 17.33], [9.202, 8.155, 13.033], [4.25, 3.548, 14.456], [6.187, 9.244, 19.591], [1.785, 0.323, 12.405], [5.729, 7.342, 19.35], [7.37, 7.404, 13.491], [4.573, 1.995, 11.013], [7.735, 6.909, 20.044], [2.51, 8.585, 16.768], [5.196, 0.441, 17.696], [0.858, 7.839, 15.408], [7.511, 0.749, 15.36], [8.022, 6.353, 10.1], [4.125, 1.538, 20.256]]}, "structure_after_r2SCAN": {"cell_angstrom": [10.5, 10.5, 29.0], "elements": "Si O Si O O O O O O Si O O Si O O O Si O O O Si O O O Si O O O O O Si O Si Si Si Si Si Si O O O O O Si Si O O O Si O O Si O Si Si O O Si O Si O O O O Si O O O O O Si O O O O Hf O O O O Hf O O Hf O Hf Hf O O O O O Hf O Hf O Hf O Hf Hf Hf O Hf O Hf O Hf O Hf O O Hf O O Hf O Hf O O O O O O Hf Hf Hf Hf O O O O Hf O O O O O O O O O Hf O O O O O Zr Zr Zr O O O O Zr Zr O O Zr O Zr O O O Zr O O O", "tags": "110101100111101110000000111110101111000111001001001010011001101110010001122221121222121211112112111212122211222112112211121112211222222211112212111111111111111111111111", "positions_angstrom": [[0.876, 1.776, 15.96], [5.677, 5.115, 13.926], [9.562, 9.841, 6.409], [9.995, 9.544, 11.546], [8.583, 8.67, 5.801], [9.434, 4.071, 10.282], [3.788, 1.589, 12.959], [3.155, 3.699, 7.964], [9.185, 4.072, 5.705], [3.451, 5.345, 11.378], [3.646, 0.72, 9.634], [4.689, 3.578, 16.305], [7.199, 7.608, 9.601], [2.905, 9.26, 7.697], [3.33, 8.693, 10.291], [5.64, 3.167, 9.786], [2.837, 9.857, 9.247], [1.441, 1.63, 7.4], [7.373, 2.01, 5.884], [2.531, 6.176, 7.414], [7.741, 3.559, 6.336], [5.068, 5.57, 7.694], [2.299, 7.861, 5.474], [6.284, 1.317, 8.156], [0.651, 0.055, 11.089], [1.316, 3.005, 9.736], [7.883, 8.756, 10.505], [3.926, 6.79, 15.189], [6.322, 2.741, 13.71], [8.574, 0.166, 7.426], [4.581, 8.096, 11.09], [7.752, 3.458, 7.991], [4.875, 3.98, 17.932], [6.913, 2.543, 9.032], [8.525, 5.199, 11.041], [7.026, 4.224, 13.478], [7.122, 0.737, 6.899], [2.515, 6.272, 5.797], [0.587, 4.054, 7.42], [10.2, 1.406, 10.937], [4.042, 3.924, 11.885], [3.588, 5.55, 9.796], [2.121, 0.061, 5.496], [1.067, 1.28, 5.831], [2.51, 0.715, 13.566], [4.037, 5.784, 5.32], [10.129, 0.573, 5.497], [4.317, 6.674, 11.967], [3.575, 5.255, 8.249], [0.416, 9.106, 6.921], [7.352, 4.463, 11.893], [7.108, 8.424, 6.5], [2.566, 6.304, 17.627], [5.492, 5.781, 6.134], [1.964, 9.177, 6.371], [5.632, 7.663, 9.964], [5.104, 8.937, 12.373], [1.657, 3.068, 8.136], [7.347, 8.009, 8.06], [0.07, 3.046, 10.821], [0.185, 5.867, 15.212], [6.373, 9.893, 6.341], [0.394, 3.485, 12.321], [1.948, 5.666, 11.73], [3.51, 7.184, 16.68], [0.985, 2.749, 5.122], [1.237, 5.369, 5.249], [7.934, 1.853, 10.034], [6.233, 7.219, 5.868], [6.572, 4.59, 5.808], [0.334, 4.105, 5.819], [8.387, 4.63, 14.25], [2.885, 9.939, 14.45], [2.358, 8.124, 21.807], [0.595, 3.191, 23.622], [4.106, 7.011, 22.094], [5.852, 5.604, 21.608], [0.634, 1.577, 19.923], [3.931, 6.932, 19.979], [7.611, 0.384, 23.559], [5.854, 0.653, 19.413], [4.102, 3.195, 23.621], [0.601, 0.382, 23.565], [4.1, 1.76, 22.096], [7.936, 0.698, 17.695], [0.606, 7.008, 22.101], [9.431, 4.602, 19.613], [7.598, 3.194, 23.618], [5.548, 9.141, 14.858], [2.453, 10.226, 18.586], [0.872, 7.137, 19.768], [1.628, 1.694, 14.498], [9.349, 4.344, 23.196], [-0.04, 0.454, 16.268], [8.645, 10.036, 16.177], [2.345, 0.347, 21.611], [9.266, 1.008, 19.278], [0.643, 7.441, 13.262], [9.176, 4.498, 16.113], [2.348, 4.343, 23.196], [2.394, 1.661, 19.031], [5.85, 2.875, 21.801], [4.179, 9.9, 16.122], [4.099, 5.635, 23.562], [0.596, 1.757, 22.094], [4.113, 8.443, 23.622], [8.956, 7.697, 18.478], [9.976, 9.487, 18.974], [5.852, 4.345, 23.19], [7.606, 8.444, 23.62], [5.857, 8.127, 21.799], [6.011, 0.328, 13.591], [9.225, 5.672, 17.91], [9.35, 5.604, 21.615], [1.324, 8.65, 18.482], [0.814, 4.39, 19.634], [9.36, 9.596, 23.192], [9.36, 8.125, 21.807], [6.035, 0.865, 11.549], [7.555, 1.473, 20.092], [9.524, 8.77, 14.704], [0.611, 8.44, 23.628], [4.688, 8.069, 17.366], [2.418, 5.514, 19.49], [0.794, 5.221, 13.243], [7.602, 1.76, 22.09], [5.859, 9.593, 23.191], [9.473, 6.102, 12.007], [7.847, 8.394, 17.114], [5.854, 0.351, 21.608], [7.598, 5.636, 23.568], [7.606, 7.01, 22.095], [4.103, 0.384, 23.564], [2.348, 2.872, 21.81], [9.355, 0.35, 21.604], [2.343, 5.599, 21.612], [0.023, 7.938, 17.108], [5.849, 2.749, 18.387], [3.439, 3.845, 18.777], [7.828, 10.099, 12.909], [0.6, 5.632, 23.573], [2.358, 9.593, 23.196], [9.2, 2.958, 18.717], [9.349, 2.878, 21.802], [7.555, 3.507, 16.424], [4.842, 1.174, 15.144], [-0.05, 3.084, 15.87], [8.112, 0.18, 11.062], [6.367, 1.97, 16.477], [5.441, 7.312, 13.805], [2.515, 4.46, 14.128], [5.451, 5.475, 18.104], [1.281, 10.133, 9.671], [2.009, 1.941, 17.095], [9.126, 8.073, 12.801], [4.187, 3.527, 14.262], [6.166, 9.21, 19.333], [1.761, 0.27, 12.205], [5.698, 7.313, 19.125], [7.332, 7.352, 13.382], [4.522, 2.006, 10.926], [7.674, 6.861, 19.831], [2.432, 8.493, 16.481], [5.138, 0.433, 17.493], [0.749, 7.798, 15.209], [7.388, 0.632, 15.159], [7.846, 6.166, 9.919], [4.123, 1.473, 20.007]]}, "run_times": ["melt and quench of 2 cells with the learned potential PET-MAD, 64 runs (168 atoms): 2,068 to 5,684 s each on 4 vCPUs (AMD EPYC, Intel Xeon).", "r²SCAN relaxation, 127 runs (168 atoms): 86 to 1,013 s each on 16 vCPUs (AMD EPYC, Intel Xeon).", "HSE06 single point, 4 runs (168 atoms): 453 to 601 s each on 16 vCPUs (AMD EPYC)."]}